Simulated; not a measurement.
{"formula": "SrY3(BO3)4", "space_group": "R32", "property": "plasma frequency and Fermi velocity", "method": {"name": "r²SCAN", "program": "The DFT code and BoltzTraP2 26.3.1", "known_error": "In our tests on 28 metals, its plasma frequencies missed the measured ones by 13% in the median and were mostly too high, most of all in the magnets Fe and FeSn, at 1.7 and 2.6 times the measured."}, "notes": ["BoltzTraP2 interpolated the bands from 288 irreducible k-points. The sums over the Fermi surface are at 300 K, without spin–orbit coupling. The plasma frequency is Drude's, unscreened. All electrons are taken to have one mean free path λ, which isn't calculated. Correlations that make electrons heavier are left out.", "These are the figures of the magnetic order that is given, and can change much with that order.", "The remaining notes are on the crystal's structure and ground state.", "Without a U, r²SCAN can turn an insulating oxide or halide with moments into a metal.", "r²SCAN can give a metal moments that are too large, or that the real one lacks, and can choose the wrong order."], "caution": "The crystal's structure or ground state is in some doubt; see the notes after the results.", "values": {"plasma_frequency_eV": 0.84, "rms_fermi_velocity_1e5_m_per_s": 0.84, "resistivity_times_mean_free_path_1e-16_ohm_m2": 60.0, "lowest_plasma_frequency_eV": 0.63, "highest_plasma_frequency_eV": 0.93, "resistivity_times_mean_free_path_along_best_axis_1e-16_ohm_m2": 50.6, "resistivity_times_mean_free_path_along_worst_axis_1e-16_ohm_m2": 95.4, "spin_polarisation_of_current_percent": -100}, "structure": {"cell": {"a": 10.194, "c": 8.619}, "sites": [["Sr", "3a", 0, 0, 0], ["Y", "9d", 0.5399, 0, 0], ["B", "3b", 0, 0, 0.5], ["B", "9e", 0.4583, 0, 0.5], ["O", "9e", 0.5935, 0, 0.5], ["O", "9e", 0.8651, 0, 0.5], ["O", "18f", 0.007, 0.2053, 0.1809]], "relaxed_in": "r²SCAN", "starting_structure": "a calculated one from the Alexandria database"}, "ground_state": {"method": "r²SCAN", "program": "dft", "energy_above_hull_meV_per_atom": 81, "magnetic_order": "ferromagnetic", "kind_of_order_is_decided_in_this_method": false}, "notes_on_the_results": {"notes": ["The plasma frequency is 0.93 eV in the ab plane and 0.63 along c, with a root mean square of 0.84.", "The resistivity times λ is 50.6 × 10⁻¹⁶ Ω m² in the ab plane and 95.4 along c, with a harmonic mean of 60.0.", "The mean plasma frequency is 0.01 eV for the majority spin and 0.84 eV for the minority spin, which add in squares. In these sums the two spins have 0.00 and 0.50 states per eV and atom. With one relaxation time, the current's spin polarisation is 100%, in favour of the minority spin.", "The remaining notes are on the crystal's structure and ground state.", "The magnetic order is undecided, since no order with opposed spins was tried.", "The ground state's Fermi level lies about 0.2 eV below a gap of about 5.3 eV, with 1 hole between them for every 20 atoms. A functional without exact exchange, or a high symmetry, can spread out a carrier that the real crystal traps."]}, "run_times": {"this_property": ["r²SCAN single point with band energies, 5 runs (20 atoms, 350 k-points, spin-polarised): from 32 s (bands at 44 k-points) to 3.0 min (bands at 320 k-points) on 16 vCPUs, summing to 7.7 min.", "BoltzTraP2, band interpolation and Boltzmann transport, 3 runs (20 atoms, 7 bands): from 4 s (44 irreducible k-points) to 5 s (288 irreducible k-points) on 4 vCPUs (AMD EPYC), summing to 13 s.", "Together these used 2.1 vCPU-hours."]}}